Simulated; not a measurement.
{"formula": "Ti2VGe2", "space_group": "P4/mbm", "property": "relaxed structure and formation energy", "method": {"name": "r²SCAN", "program": "dft", "known_error": "On magnetic metals in our tests, it missed measured formation enthalpies by 0.08 eV per atom and volumes by 2% on average. Its competing phases and elements may have used any of our builds. Put on one zero, their energies agreed within 0.13 meV per atom in nine of ten, but about one magnetic run in fifty ended in another state."}, "notes": ["A learned potential took the relaxation's first steps, and DFT finished it. No distortion of lower symmetry was looked for, except any that an order of spins or orbitals brings, so the crystal may be unstable against one.", "The hull is built from a list of measured and predicted phases of these elements, in the same method. Most of those were relaxed by a learned potential and then loosely by DFT, which in a few left the potential's cell as it was.", "In our tests the cohesive energies of 22 transition metals missed by 0.4 eV per atom on average, and a compound carries its elements' errors in proportion.", "The states at the Fermi level are averaged over about 0.1 eV.", "The formation energy is relative to ω-Ti (lower in r²SCAN than its usual form), bcc V and diamond Ge.", "Our list of phases has no other structure of this formula, so none was compared.", "r²SCAN can give a metal moments that are too large, or that the real one lacks, and can choose the wrong order."], "structure": {"cell": {"a": 6.589, "c": 3.55}, "sites": [["Ti", "4g", 0.169, 0.669, 0], ["V", "2b", 0, 0, 0.5], ["Ge", "4h", 0.3652, 0.8652, 0.5]], "relaxed_in": "r²SCAN", "before_relaxation": {"source": "a calculated one from the Alexandria database", "space_group": "P4/mbm", "cell": {"a": 6.609, "c": 3.548}, "sites": [["Ti", "4g", 0.1694, 0.6694, 0], ["V", "2b", 0, 0, 0.5], ["Ge", "4h", 0.3648, 0.8648, 0.5]]}}, "values": {"formation_energy_eV_per_atom": -0.612, "energy_above_hull_meV_per_atom": 71, "cohesive_energy_eV_per_atom": 4.97, "band_gap_eV": 0.0, "states_at_fermi_level_per_eV_per_atom": 0.51, "unenhanced_sommerfeld_coefficient_mJ_per_K2_per_mol_of_atoms": 1.2, "density_g_per_cm3": 6.29, "volume_Å3_per_atom": 15.41, "magnetic_order": "antiferromagnetic", "kind_of_order_is_decided_in_this_method": true, "net_moment_μB_per_formula_unit": 0.0, "dimensions_of_bonding": 3, "is_polar": false, "nearest_neighbours_Å": {"Ge–Ge": 2.51, "Ti–Ge": 2.55, "V–Ge": 2.57}, "neighbours": {"Ti": "6 Ge (2 at 2.55 and 4 at 2.68 Å), 4 V at 3.02 Å and 7 Ti (1 at 3.15, 4 at 3.46 and 2 at 3.55 Å)", "V": "4 Ge at 2.57 Å and 8 Ti at 3.02 Å [distorted cuboctahedron]", "Ge": "1 Ge at 2.51 Å, 6 Ti (2 at 2.55 and 4 at 2.68 Å) and 2 V at 2.57 Å"}, "shortest_distances_of_other_pairs_Å": {"V–V": 3.55}, "lowest_mixture_of_other_formulas": [{"formula": "Ti3V2Ge3", "space_group": "P6_3/mcm", "share_of_atoms": 0.667, "formation_energy_eV_per_atom": -0.681, "structure_is_from": "Alexandria"}, {"formula": "Ti4V2Ge5", "space_group": "Ibam", "share_of_atoms": 0.183, "formation_energy_eV_per_atom": -0.647, "structure_is_by_analogy": true}, {"formula": "Ti5Ge4", "space_group": "Pnma", "share_of_atoms": 0.15, "formation_energy_eV_per_atom": -0.737, "structure_is_from": "the Materials Project"}], "energy_above_that_mixture_meV_per_atom": 71}, "run_times": {"relaxation_and_ground_state": ["The learned potential PET-OMat, first guess at the structure, which DFT may not use (10 atoms): 12 s on 4 vCPUs (AMD EPYC).", "r²SCAN single point, 10 runs: from 9 s (10 atoms, 216 k-points, light settings) to 2.2 min (20 atoms, 108 k-points, spin-polarised, light settings) on 4 vCPUs (Intel Xeon), summing to 7.2 min.", "r²SCAN single point, 9 runs (spin-polarised): from 14 s (20 atoms, 128 k-points, light settings) to 68 s (40 atoms, 4×4×4 k-mesh, light settings) on 16 vCPUs, summing to 5.3 min.", "r²SCAN relaxation, 3 runs (spin-polarised): from 17 s (10 atoms, 224 k-points, 5 steps) to 49 s (20 atoms, 160 k-points, 4 steps) on 16 vCPUs (Intel Xeon), summing to 1.8 min.", "r²SCAN single point with band energies (20 atoms, 320 k-points, bands at 138 k-points, spin-polarised): 94 s on 16 vCPUs (Intel Xeon).", "Together these used 2.8 vCPU-hours."]}}